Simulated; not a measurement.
{"property": "core-level binding energies and their shifts (XPS)", "surface": "Si(111), with one H on each top Si atom", "species": "What this step leaves on the surface.", "step": "Ligand exchange on a hydrogen-ended face, on Si(111), with one H on each top Si atom: SiMe₃(NMe₂) binds at Si–H and loses NMe₂ as HNMe₂", "equation": "Si–H* + SiMe₃(NMe₂) → Si–SiMe₃* + HNMe₂", "notation": "A star marks what is bound to the surface. Me is methyl and NMe₂ is dimethylamido.", "molecules": ["SiMe₃(NMe₂), (dimethylamino)trimethylsilane (DMATMS)", "HNMe₂, dimethylamine"], "structure_from": "r²SCAN+rVV10 in our DFT code relaxed it, after a search with a learned potential. In that functional the step's energy is +0.18 eV, where a negative one is downhill. That doesn't show that the step occurs, and the product may have lower forms.", "series": ["Core levels after a step on several surfaces: SiMe₃(NMe₂) binds at X–H and loses NMe₂ as HNMe₂, changing the surface", "Core levels after a step on Si(111), with one H on each top Si atom: a precursor of Si binds at Si–H and loses NMe₂ as HNMe₂, changing the rest of the precursor"], "slab": "The slab was cut from the bulk crystal, with 3 bilayers and an H-capped back. The lowest bilayer and its H are held. Here its cell has 55 Si, 26 H and 3 C in all, on 1.15 nm², which makes 0.87 of the added species per nm².", "definition": "A binding energy is the energy that takes one electron out of that atom's core shell, with the other electrons relaxed and the nuclei held, as in the main line of an X-ray photoelectron spectrum (XPS). It counts from the clean face's vacuum level, with the substrate's own lines held where they are on the clean face, as spectra are aligned in practice. A measured spectrum counts from the sample's Fermi level, and so lies several eV lower, so it's the distances between the lines here, the substrate's included, that compare with one. A shift is this line less the other, so that a positive one is a higher binding energy. Its initial-state part is the change in the depth of the shell's Kohn–Sham level without a hole, and its final-state part is the rest, which is negative where the hole is better screened. Satellites, multiplets and vibrations are left out.", "method": "Plane-wave PAW DFT in VASP 6.6.1, in r²SCAN, HSE06 and PBEsol, all on that one structure, with a cutoff of 450 eV, real-space projectors, Gaussian smearing of 0.05 eV, a shifted 2×2 mesh, and the Coulomb kernel cut off across the vacuum. The PAW files are Si_GW, H and C. Each energy is the difference of two self-consistent total energies, with and without the hole (ΔSCF). The hole is spherical and has no spin, and the rest of the core is frozen. The runs have no spin. The electron leaves the slab. Our own classical correction turns the thin slab, with a hole in every cell, into a thick solid with one hole. It treats the hole as a charge in a layered dielectric (after Komsa and Pasquarello, Phys. Rev. Lett. 110, 095505, 2013), whose permittivity is the slab's own answer to a field in r²SCAN. With a hole the bands' fillings are held, with few or no empty bands, so VASP's warnings of too few bands and of their order are expected. The energy is minimised until a step gains under 3 meV, or for at most 16 steps (twice, if those still gain over 30), in PBEsol from the ground state's orbitals, and then in each other functional from the last one's. That aims at the state which grows out of the ground state, though where the hole pulls an empty level down, electrons can drift into it. HSE06 took one point of that mesh, plus r²SCAN's change from there to the whole mesh. Charges are Bader's, from critic2, and count the hole's own. They're only a rough guide to a shift, since a hole makes its atom's basin swell, and the border between two atoms of one element moves easily. So a species' gain of Bader electrons overstates what the hole draws from the slab, most of all where its atom is bonded to the surface. A bond here is a distance within about 0.4 Å of the sum of two covalent radii. For H that is 0.3 Å, so a line's fragment may be named without an H that bridges to the surface.", "scale": "The calculation gives only differences, so each functional is made to match one measured line of each element, which no shift depends on: Si 2p3/2 at 107.1 eV in SiH4 gas (our estimate from the 107.3 eV that Ozaki et al., 2016 give for Si 2p, which we take for the doublet's centre); C 1s at 290.84 eV in CH4 gas (as given by Wang and Chong, 2025).", "known_errors": "Our lab check was on bare and ended faces of Si, Ge, diamond and SiC, small organic molecules on Si and Ge, and bare III–V faces. r²SCAN missed 31 measured shifts between two lines of one element in one sample by 0.12 eV on average, or 25% of their mean size (HSE06 by 0.12 eV and PBEsol by 0.14 eV), and by 0.6 at most, and had the right sign in 24 of the 25 of 0.2 eV or more. It missed 6 distances between lines of unlike elements by 0.17 eV on average, or 0.06% (HSE06 by 0.16 eV and PBEsol by 0.24 eV), and by 0.3 at most. In a change of those from one species or surface to another it missed by 0.23 eV, or 25% of the changes' mean size. That met our own marks. It had no case like this one, with such a species on this sort of substrate, so these values' errors may be larger. On the molecules by which we chose the PAW files, r²SCAN's shifts differed on average from those of all-electron PySCF, whose whole core relaxes, by 0.18 eV for Si (7%; 6 molecules; 0.11 eV in the final-state part alone) and 0.05 eV for C (1%; 10 molecules; 0.03 eV in the final-state part alone). In tests on a few insulators and semiconductors, a line moved by 0.03 eV on average and 0.16 at most with the holes twice as far apart, at the same coverage (21 holes, in PBEsol); by 0.03 eV on average and 0.10 at most with a thicker slab (9 holes, in PBEsol); by 0.01 eV on average and 0.08 at most with a finer k-mesh (15 holes, in PBEsol); by 0.03 eV on average and 0.13 at most with a cutoff of 600 eV and exact projectors (9 holes, in r²SCAN). No shift of a surface species from a free molecule was checked against measurements, and such a one also has the error of the face's vacuum level. The lines are for this coverage, and include the field of the species in the other cells. In three PBEsol tests outside metals, a quarter of the coverage moved a line by 0.14 to 0.37 eV, or 14 to 27% of the species' change to the vacuum level. A line also depends on its structure: bonds 0.02 Å shorter moved one molecule's Hf 4f by 0.22 eV.", "substrate": {"about": "Its own lines are of a hole on one atom near the clean slab's middle, which is only 4 Å under its outermost atoms, moved by their initial-state shifts to the mean of that element's atoms there.", "binding_energy_eV": {"Si 2p3/2": {"r²SCAN": 103.99, "HSE06": 104.06, "PBEsol": 104.13}}, "electronic_permittivity_in_the_slab's_middle_in_r²SCAN": 10.7, "change_of_the_vacuum_level_from_the_clean_face's_in_r²SCAN_eV": -0.34}, "lines": [{"line": "Si 2p3/2", "atom": "Si1", "which_is": "Si in C3H9Si, bonded to 3 C, and to Si of the surface", "atoms_like_it_with_itself": 1, "bond_lengths_ang": {"C": [1.87, 1.87, 1.87], "surface Si": [2.39]}, "height_over_the_clean_face's_outermost_heavy_atom_ang": 2.5, "binding_energy_eV": {"r²SCAN": 104.56, "HSE06": 104.58, "PBEsol": 104.6}, "shifts": [{"from": "the substrate's own line", "eV": {"r²SCAN": 0.57, "HSE06": 0.51, "PBEsol": 0.47}, "initial-state_part_in_r²SCAN_eV": -0.39, "final-state_part_in_r²SCAN_eV": 0.96}, {"from": "free SiMe3(NMe2)'s Si bonded to N and 3 C", "eV": {"r²SCAN": -1.29, "HSE06": -1.3, "PBEsol": -1.26}, "initial-state_part_in_r²SCAN_eV": 0.65, "final-state_part_in_r²SCAN_eV": -1.94}], "in_r²SCAN": {"bader_charge_without_and_with_the_hole_e": [2.27, 1.03], "species'_gain_of_bader_electrons_with_the_hole": 0.93, "correction_for_the_hole's_images_already_included_eV": 2.84}}, {"line": "C 1s", "atom": "C2", "which_is": "C in C3H9Si, bonded to 3 H and Si", "atoms_like_it_with_itself": 3, "bond_lengths_ang": {"H": [1.09, 1.09, 1.09], "Si": [1.87]}, "height_over_the_clean_face's_outermost_heavy_atom_ang": 3.2, "binding_energy_eV": {"r²SCAN": 288.73, "HSE06": 288.73, "PBEsol": 288.76}, "shifts": [{"from": "free SiMe3(NMe2)'s C bonded to 3 H and Si", "eV": {"r²SCAN": -0.94, "HSE06": -0.96, "PBEsol": -0.98}, "initial-state_part_in_r²SCAN_eV": 0.58, "final-state_part_in_r²SCAN_eV": -1.52}], "in_r²SCAN": {"bader_charge_without_and_with_the_hole_e": [-0.75, -1.41], "species'_gain_of_bader_electrons_with_the_hole": 0.47, "correction_for_the_hole's_images_already_included_eV": 3.01}}, {"line": "Si 2p3/2", "atom": "Si3", "which_is": "surface Si bonded to 3 Si, and to Si of the species", "atoms_like_it_with_itself": 1, "bond_lengths_ang": {"Si": [2.36, 2.36, 2.36], "species Si": [2.39]}, "height_over_the_clean_face's_outermost_heavy_atom_ang": 0.1, "binding_energy_eV": {"r²SCAN": 103.9, "HSE06": 103.98, "PBEsol": 104.05}, "shifts": [{"from": "the substrate's own line", "eV": {"r²SCAN": -0.09, "HSE06": -0.08, "PBEsol": -0.08}, "initial-state_part_in_r²SCAN_eV": -0.18, "final-state_part_in_r²SCAN_eV": 0.09}], "in_r²SCAN": {"bader_charge_without_and_with_the_hole_e": [0.0, -1.53], "correction_for_the_hole's_images_already_included_eV": 2.49}}], "agreement_of_the_functionals": {"shifts_whose_sign_they_agree_on": 3, "shifts_whose_sign_they_disagree_on": 0, "other_shifts_within_0.1_eV_of_zero_in_one_or_more": 1, "their_mean_span": "0.05 eV, or 7% of the shifts' mean size"}, "clean_face's_top_atoms'_binding_energies_in_r²SCAN_eV": ["Si bonded to H and 3 Si, 0.0 Å deep: 104.18", "Si bonded to 4 Si, 0.8 Å deep: 104.00"], "structure": {"about": "In Å, with z along the outward normal. The atoms with lines are numbered, and the rest of the species and the slab's nearest atoms follow.", "cell_ang": [[11.531, 0.0, 0.0], [-5.766, 9.986, 0.0], [0.0, 0.0, 23.0]], "atoms": ["Si1 0.00 0.00 0.00", "C2 1.73 -0.24 0.67", "Si3 0.00 0.00 -2.39", "C -1.07 -1.38 0.68", "H -2.09 -1.35 0.29", "H -0.65 -2.36 0.46", "H -1.12 -1.27 1.76", "H 1.66 -0.33 1.76", "H 2.37 0.62 0.45", "H 2.22 -1.13 0.29", "C -0.66 1.62 0.67", "H -0.12 2.49 0.28", "H -0.54 1.61 1.76", "H -1.72 1.75 0.45", "H -1.99 3.43 -1.06", "H 3.97 0.00 -1.06", "H -1.98 -3.44 -1.06", "Si -1.90 1.10 -3.25", "Si -0.01 -2.20 -3.25", "Si 1.90 1.09 -3.25", "H 1.94 3.36 -1.03", "H -3.88 0.01 -1.03", "H 1.93 -3.37 -1.03", "Si 3.87 0.00 -2.55", "Si -1.93 -3.36 -2.55", "Si -1.94 3.35 -2.55", "Si 1.92 3.32 -2.53", "Si 1.91 -3.33 -2.53", "Si -3.84 0.00 -2.53"]}, "run_times": ["the ground state of a slab in VASP, in PBEsol and then r²SCAN, with its answer to a field (84 atoms): 452 s on 16 vCPUs (AMD EPYC).", "the ground state of a slab in VASP, in PBEsol and then r²SCAN and then HSE06 (84 atoms): 518 s on 16 vCPUs (AMD EPYC).", "a core hole of a slab in VASP, in PBEsol and then r²SCAN, 3 runs (84 atoms): 224 to 266 s each on 16 vCPUs (AMD EPYC, Intel Xeon).", "a core hole of a slab in VASP, in PBEsol and then r²SCAN and then HSE06, 3 runs (84 atoms): 390 to 542 s each on 16 vCPUs (AMD EPYC)."]}